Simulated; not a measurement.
{"formula": "MgZnMnF6", "space_group": "P-31c", "property": "band gap and magnetic moments under pressure", "method": {"name": "r²SCAN+U (U = 1.7 eV on Mn), from cells of slightly less and more volume with the shape and atoms relaxed, at 0 K", "program": "dft", "known_error": "In our tests of r²SCAN on nine mostly stiff crystals without moments, the gap's dE/d ln V was on average 1.0 eV from the measured one and its dE/dP 7 meV per GPa, though a soft crystal's error per GPa can be many times that, and those tests say nothing of a magnet's slopes."}, "notes": ["The remaining notes are on the crystal's structure and ground state.", "In our tests on five chlorides and bromides, the gap in r²SCAN with a U was up to 1.5 eV too narrow. We have tested no fluoride, whose gap may be several eV too narrow.", "r²SCAN+U can choose the wrong magnetic order, or give one to a crystal that really has none."], "caution": "The crystal's structure or ground state is in some doubt; see the notes after the results.", "values": {"gap_slope_with_pressure_meV_per_GPa": -17.3, "gap_slope_with_log_volume_eV": 1.63, "least_direct_gap_slope_with_log_volume_eV": 1.63, "log_moment_slope_with_log_volume": 0.0, "hydrostatic_bulk_modulus_GPa": 94.6}, "structure": {"cell": {"a": 5.161, "c": 9.139}, "sites": [["Mg", "2c", "1/3", "2/3", 0.25], ["Zn", "2d", "2/3", "1/3", 0.25], ["Mn", "2b", 0, 0, 0], ["F", "12i", 0.0067, 0.3462, 0.1329]], "relaxed_in": "r²SCAN+U (U = 1.7 eV on Mn)", "starting_structure": "a calculated one from the Alexandria database"}, "ground_state": {"method": "r²SCAN+U", "program": "dft", "energy_above_hull_meV_per_atom": 19, "band_gap_eV": 4.08, "magnetic_order": "antiferromagnetic", "kind_of_order_is_decided_in_this_method": false}, "notes_on_the_results": {"notes": ["With 2% less and more volume (steps of 0.02 in ln V), and the shape and atoms relaxed, in the same magnetic order, the pressure changes by +1.97 and −1.82 GPa, which is a bulk modulus of 94.6 GPa. Each 1% of volume changes a by 0.21% and c by 0.58%.", "The r²SCAN+U gap changes by −32 meV when squeezed and by +33 meV when stretched, so dE/d ln V is 1.63 eV and dE/dP is −17.3 meV per GPa.", "The gap stays direct, so the least direct gap has nearly the same slope.", "The integral of the spin density's size, which is 0.56 μB per atom, changes by −0.01% when squeezed and by +0.01% when stretched, so d ln m/d ln V is 0.00.", "The remaining notes are on the crystal's structure and ground state.", "The magnetic order is undecided, since the lowest states are too close to rank with confidence.", "The gap depends on the order: in r²SCAN+U and on the same k-points, another state, with a net moment of 5.0 μB per formula unit, has a gap that is 0.37 eV narrower."]}, "run_times": {"this_property": ["r²SCAN+U relaxation in a fixed cell, 5 runs (18 atoms, 196 k-points, spin-polarised): from 17 s (1 step) to 26 s (3 steps) on 16 vCPUs (AMD EPYC), summing to 1.8 min.", "r²SCAN+U single point with band energies, 3 runs (18 atoms, 196 k-points, bands at 30 k-points, spin-polarised): 13 to 15 s each on 16 vCPUs (AMD EPYC), summing to 41 s.", "Together these used 39 vCPU-minutes."]}}